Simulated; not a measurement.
{"formula": "Ba2GeSe2S2", "space_group": "P2_1/m", "property": "lattice thermal conductivity", "of": {"temperature_K": 600}, "method": {"name": "the phonons' Boltzmann equation with three-phonon, four-phonon and isotope scattering, and wave-like tunnelling between branches, on forces from r²SCAN+rVV10", "program": "The DFT code, phono3py 4.13 and FourPhonon 1.3, with our own scripts for the force constants", "known_error": "In our test of r²SCAN near 300 K on 7 crystals with such strongly damped phonons, it was typically a factor of 1.4 from the measured value, and mostly too low."}, "notes": ["Se and S are ordered here on sites with like surroundings, over which a real sample may mix them at random. The conductivity is the ordered model's. Scattering by disorder is left out, so the disordered alloy's may be several times lower, above all where it mixes unlike masses.", "The conductivity is a mean over directions, for the perfect lattice as it is at 0 K, whether or not that survives to this temperature.", "The force constants were fitted to the forces in 100 randomly displaced supercells, with Born charges found by perturbation theory with r²SCAN.", "The strongest bonds set the cubic forces' share, which says little of a loosely held atom.", "The carriers' medians are weighted by the heat that each mode carries, and that of the free path needn't be the product of the other two. These medians follow whichever modes still carry the heat, so more scattering can raise them.", "Branches are counted from the lowest at each wavevector.", "The phonons' mesh has 567 wavevectors, and a listed mode's share of the heat is that of all its equivalent wavevectors together. The modes nearest Γ also stand for the longer waves that the mesh misses, so their shares, and those of the lowest frequencies, depend on the mesh. The four-phonon rates are sampled at random, so the lifetime and share of a mode that is scattered mostly that way can be far off.", "Tunnelling between branches is in the conductivity, and is left out of the shares of the heat and of the medians.", "An element's sites are numbered in the order in which the structure lists them.", "Wavevectors q are in the reciprocal axes of the conventional cell.", "The remaining notes are on the crystal's structure and ground state.", "The gap in r²SCAN+rVV10 is typically 20 to 30% too narrow, by our tests."], "caution": "Some of these results are doubtful; see the notes after them.", "structure": {"cell": {"a": 6.955, "b": 6.854, "c": 8.992, "beta": 108.91}, "sites": [["Ba", "2e", 0.211, 0.25, 0.0464], ["Ba", "2e", 0.2632, 0.25, 0.5682], ["Ge", "2e", 0.7918, 0.25, 0.208], ["Se", "2e", 0.592, 0.25, 0.3745], ["Se", "2e", 0.6297, 0.25, 0.9336], ["S", "4f", 0.0013, 0.0031, 0.734]], "relaxed_in": "r²SCAN+rVV10", "starting_structure": "a calculated one from the Open Quantum Materials Database"}, "values": {"conductivity_W_per_m_K": 0.67, "conductivity_by_axis_W_per_m_K": {"a": 0.6, "b": 0.73, "c": 0.71}, "principal_conductivities_W_per_m_K": [0.57, 0.71, 0.73], "isotopically_pure_conductivity_W_per_m_K": 0.67, "conductivity_in_100_nm_grains_W_per_m_K": 0.59, "conductivity_by_axis_within_one_100_nm_grain_W_per_m_K": {"a": 0.52, "b": 0.65, "c": 0.61}, "frequency_below_which_heat_is_carried_in_100_nm_grains_cm-1": {"50%": 35, "90%": 95}, "percent_of_heat_by_the_lowest_three_branches_in_100_nm_grains": 75, "lattice_thermal_diffusivity_mm2_per_s": 0.48, "isochoric_heat_capacity_MJ_per_m3_K": 1.41, "heat_carriers": {"median_free_path_nm": 9.6, "median_speed_km_per_s": 1.8, "median_lifetime_ps": 4.8, "percent_of_heat_capacity_that_carries_half_the_heat": 0.97}, "frequency_below_which_heat_is_carried_cm-1": {"50%": 31, "90%": 80}, "percent_of_heat_by_frequency_cm-1": {"0 to 20": 23, "20 to 40": 42, "40 to 60": 20, "60 to 80": 4, "80 to 100": 2, "100 to 120": 2, "120 to 140": 2, "over 140": 4}, "percent_of_heat_by_branch": {"1": 32, "2": 23, "3": 24, "4": 4, "5": 2, "6": 1, "7 to 42": 14}, "modes_that_carry_the_most_heat": [{"branch": 3, "at": "q = (1/9, 0, 0)", "equivalent_wavevectors": 2, "frequency_cm-1": 17, "speed_km_per_s": 3.2, "lifetime_ps": 23, "percent_of_heat": 2.9}, {"branch": 3, "at": "q = (0, 0, 1/7)", "equivalent_wavevectors": 2, "frequency_cm-1": 20, "speed_km_per_s": 3.5, "lifetime_ps": 13, "percent_of_heat": 2.0}, {"branch": 1, "at": "q = (0, 0, 1/7)", "equivalent_wavevectors": 2, "frequency_cm-1": 12, "speed_km_per_s": 2.0, "lifetime_ps": 36, "percent_of_heat": 1.9}, {"branch": 1, "at": "q = (1/9, 0, −1/7)", "equivalent_wavevectors": 2, "frequency_cm-1": 10, "speed_km_per_s": 1.8, "lifetime_ps": 43, "percent_of_heat": 1.8}, {"branch": 3, "at": "q = (1/9, 1/9, 0)", "equivalent_wavevectors": 4, "frequency_cm-1": 25, "speed_km_per_s": 3.2, "lifetime_ps": 8.4, "percent_of_heat": 1.8}, {"branch": 2, "at": "q = (0, 1/9, 0)", "equivalent_wavevectors": 2, "frequency_cm-1": 11, "speed_km_per_s": 2.1, "lifetime_ps": 32, "percent_of_heat": 1.8}, {"branch": 3, "at": "q = (1/9, 0, −1/7)", "equivalent_wavevectors": 2, "frequency_cm-1": 27, "speed_km_per_s": 4.0, "lifetime_ps": 8.2, "percent_of_heat": 1.7}, {"branch": 3, "at": "q = (1/9, 1/9, −1/7)", "equivalent_wavevectors": 4, "frequency_cm-1": 31, "speed_km_per_s": 3.5, "lifetime_ps": 5.8, "percent_of_heat": 1.5}], "heat_capacity_weighted_anharmonic_linewidth_percent_of_frequency": 6.3, "that_linewidth_without_four_phonon_scattering_percent": 3.9, "cubic_forces_at_classical_thermal_displacements_percent_of_harmonic": 27, "four_phonon_percent_of_heat_carrying_phonons_scattering": 16, "tunnelling_percent_of_conductivity": 21}, "ground_state": {"method": "r²SCAN+rVV10", "program": "dft", "energy_above_hull_meV_per_atom": 0, "magnetic_order": "none"}, "notes_on_the_results": {"notes": ["The direction of the lowest principal value lies 9° from the normal to b and c.", "The conductivity would be 21% higher without four-phonon scattering, and unchanged in the relaxation-time approximation.", "Our own correction for the longest sound waves, which phono3py's mesh samples poorly, gives 10% of the conductivity.", "The grains' walls are taken to scatter every phonon. The conductivity in grains includes 0.14 W/(m K) of tunnelling, which was calculated again with the walls' scattering added to the modes' widths. The values by axis within one grain include tunnelling.", "Tunnelling isn't calculated again for the mean values without four-phonon scattering and with one isotope of each element, but is held at 0.14 W/(m K).", "By the fitted force constants, the lowest optical mode at Γ is 49 cm⁻¹, with 59% of its kinetic energy on Ba (41% on Ba2 and 18% on Ba1) and 27% on Se (17% on Se1 and 10% on Se2); and the lowest mode of the waves that double the cell, at q = (1/2, 0, 1/2), is 24 cm⁻¹, with 45% of its kinetic energy on Ba (26% on Ba2 and 19% on Ba1), 31% on Se (18% on Se2 and 13% on Se1), 14% on Ge and 10% on S. Under 40 cm⁻¹ the fit can be off by tens of cm⁻¹, and can hide a weak instability. A mode can be low because its atoms are heavy, so these shares needn't show which atom is held most loosely.", "At 600 K its phonons are strongly damped. Heat then also shifts their frequencies, which is left out, and can change the value by a third or more.", "A separate calculation of its harmonic spectrum, by frozen waves, found no imaginary mode at its own wavevectors."]}, "run_times": {"this_property": ["Drawing of randomly displaced supercells: 2 s on 4 vCPUs (AMD EPYC).", "r²SCAN+rVV10 single point, 104 runs: from 10 s (42 atoms, 2×2×2 k-mesh) to 39 s (70 atoms, 12 k-points) on 16 vCPUs (AMD EPYC), summing to 30 min.", "r²SCAN DFPT permittivity and Born charges with their ground state (14 atoms, 36 k-points, further k-points of its own for the field's response): 58 s on 16 vCPUs (AMD EPYC).", "phono3py and FourPhonon, phonon Boltzmann transport with three-phonon scattering and randomly sampled four-phonon processes, after a fit of force constants to given forces (14 atoms, 567 three-phonon q-points): 5.8 min on 16 vCPUs (AMD EPYC).", "Together these used 9.9 vCPU-hours."]}}